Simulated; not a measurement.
{"formula": "C26H32B2N2P2", "space_group": "P-1", "property": "electric field gradients and quadrupole couplings", "method": {"name": "r²SCAN+rVV10", "program": "dft", "known_error": "In our tests on 74 crystals, 83 quadrupole couplings of various elements lay typically 10% from the measured ones, and within 25% four times in five, though small ones can be far off."}, "notes": ["The gradients are for atoms at rest. Vzz is the tensor's principal value of largest size. A coupling is the size of eQVzz/h, for the isotope's tabulated quadrupole moment Q (Stone, IAEA, INDC(NDS)-0833, 2021). A site's number counts its element's sites in the structure's order.", "Our tests had no ²H, and no ¹⁴N in a molecule. Where water or a CH₃, NH₃ or NH₄ group turns, a measured coupling is an average, and can be far smaller.", "The remaining notes are on the crystal's structure and ground state.", "In a crystal of molecules, the gap in r²SCAN+rVV10 was typically 35 to 45% narrower than by G₀W₀ in our tests."], "caution": "Some of these results are doubtful; see the notes after them.", "structure": {"cell": {"a": 7.459, "b": 9.266, "c": 9.891, "alpha": 85.2, "beta": 68.99, "gamma": 74.14}, "sites": [["C", "2i", 0.0147, 0.4677, 0.2891], ["C", "2i", 0.1059, 0.3126, 0.3277], ["C", "2i", 0.1237, 0.1409, 0.5071], ["C", "2i", 0.2092, 0.9033, 0.8479], ["C", "2i", 0.2146, 0.7915, 0.7606], ["C", "2i", 0.2463, 0.2095, 0.2216], ["C", "2i", 0.2429, 0.8667, 0.9777], ["C", "2i", 0.266, 0.0319, 0.4091], ["C", "2i", 0.2554, 0.6413, 0.8021], ["C", "2i", 0.2868, 0.7178, 0.0186], ["C", "2i", 0.2946, 0.6053, 0.9304], ["C", "2i", 0.3281, 0.0675, 0.2634], ["C", "2i", 0.3896, 0.5144, 0.5116], ["H", "2i", 0.0148, 0.5512, 0.3618], ["H", "2i", 0.096, 0.4934, 0.178], ["H", "2i", 0.0698, 0.118, 0.6222], ["H", "2i", 0.1797, 1.0197, 0.8157], ["H", "2i", 0.1853, 0.8211, 0.6607], ["H", "2i", 0.211, 0.2883, 0.8907], ["H", "2i", 0.2354, 0.9551, 0.0463], ["H", "2i", 0.2905, 0.2408, 0.1086], ["H", "2i", 0.3158, 0.6894, 0.1188], ["H", "2i", 0.329, 0.9223, 0.4445], ["H", "2i", 0.3302, 0.4885, 0.9606], ["H", "2i", 0.3206, 0.2145, 0.6832], ["H", "2i", 0.3294, 0.6255, 0.4751], ["H", "2i", 0.365, 0.4328, 0.4506], ["H", "2i", 0.44, 0.9849, 0.1847], ["H", "2i", 0.4965, 0.2799, 0.7656], ["B", "2i", 0.3278, 0.2965, 0.7694], ["P", "2i", 0.2443, 0.4925, 0.7008], ["N", "2i", 0.0452, 0.2783, 0.4687]], "relaxed_in": "r²SCAN+rVV10", "starting_structure": "a measured one from the Crystallography Open Database"}, "values": {"sites": {"C1": {"Vzz_1e21_V_per_m2": -1.05, "asymmetry": 1.0}, "C2": {"Vzz_1e21_V_per_m2": 2.67, "asymmetry": 0.51}, "C3": {"Vzz_1e21_V_per_m2": 3.06, "asymmetry": 0.55}, "C4": {"Vzz_1e21_V_per_m2": 3.15, "asymmetry": 0.03}, "C5": {"Vzz_1e21_V_per_m2": 2.94, "asymmetry": 0.15}, "C6": {"Vzz_1e21_V_per_m2": 2.74, "asymmetry": 0.15}, "C7": {"Vzz_1e21_V_per_m2": 3.24, "asymmetry": 0.12}, "C8": {"Vzz_1e21_V_per_m2": 2.89, "asymmetry": 0.11}, "C9": {"Vzz_1e21_V_per_m2": 2.12, "asymmetry": 0.59}, "C10": {"Vzz_1e21_V_per_m2": 3.05, "asymmetry": 0.09}, "C11": {"Vzz_1e21_V_per_m2": 3.13, "asymmetry": 0.11}, "C12": {"Vzz_1e21_V_per_m2": 3.88, "asymmetry": 0.06}, "C13": {"Vzz_1e21_V_per_m2": 1.01, "asymmetry": 0.89}, "H1": {"Vzz_1e21_V_per_m2": 2.44, "asymmetry": 0.03, "isotope": "2H", "quadrupole_coupling_size_MHz": 0.169, "highest_NQR_line_MHz": 0.128}, "H2": {"Vzz_1e21_V_per_m2": 2.78, "asymmetry": 0.04, "isotope": "2H", "quadrupole_coupling_size_MHz": 0.192, "highest_NQR_line_MHz": 0.146}, "H3": {"Vzz_1e21_V_per_m2": 2.82, "asymmetry": 0.08, "isotope": "2H", "quadrupole_coupling_size_MHz": 0.195, "highest_NQR_line_MHz": 0.15}, "H4": {"Vzz_1e21_V_per_m2": 2.83, "asymmetry": 0.06, "isotope": "2H", "quadrupole_coupling_size_MHz": 0.195, "highest_NQR_line_MHz": 0.15}, "H5": {"Vzz_1e21_V_per_m2": 2.87, "asymmetry": 0.07, "isotope": "2H", "quadrupole_coupling_size_MHz": 0.199, "highest_NQR_line_MHz": 0.152}, "H6": {"Vzz_1e21_V_per_m2": 1.87, "asymmetry": 0.01, "isotope": "2H", "quadrupole_coupling_size_MHz": 0.129, "highest_NQR_line_MHz": 0.097}, "H7": {"Vzz_1e21_V_per_m2": 2.87, "asymmetry": 0.05, "isotope": "2H", "quadrupole_coupling_size_MHz": 0.198, "highest_NQR_line_MHz": 0.151}, "H8": {"Vzz_1e21_V_per_m2": 2.83, "asymmetry": 0.08, "isotope": "2H", "quadrupole_coupling_size_MHz": 0.196, "highest_NQR_line_MHz": 0.15}, "H9": {"Vzz_1e21_V_per_m2": 2.84, "asymmetry": 0.06, "isotope": "2H", "quadrupole_coupling_size_MHz": 0.197, "highest_NQR_line_MHz": 0.15}, "H10": {"Vzz_1e21_V_per_m2": 2.91, "asymmetry": 0.06, "isotope": "2H", "quadrupole_coupling_size_MHz": 0.201, "highest_NQR_line_MHz": 0.153}, "H11": {"Vzz_1e21_V_per_m2": 2.84, "asymmetry": 0.06, "isotope": "2H", "quadrupole_coupling_size_MHz": 0.196, "highest_NQR_line_MHz": 0.15}, "H12": {"Vzz_1e21_V_per_m2": 1.88, "asymmetry": 0.02, "isotope": "2H", "quadrupole_coupling_size_MHz": 0.13, "highest_NQR_line_MHz": 0.098}, "H13": {"Vzz_1e21_V_per_m2": 2.73, "asymmetry": 0.01, "isotope": "2H", "quadrupole_coupling_size_MHz": 0.189, "highest_NQR_line_MHz": 0.142}, "H14": {"Vzz_1e21_V_per_m2": 2.7, "asymmetry": 0.03, "isotope": "2H", "quadrupole_coupling_size_MHz": 0.186, "highest_NQR_line_MHz": 0.141}, "H15": {"Vzz_1e21_V_per_m2": 2.84, "asymmetry": 0.03, "isotope": "2H", "quadrupole_coupling_size_MHz": 0.196, "highest_NQR_line_MHz": 0.149}, "H16": {"Vzz_1e21_V_per_m2": 1.91, "asymmetry": 0.01, "isotope": "2H", "quadrupole_coupling_size_MHz": 0.132, "highest_NQR_line_MHz": 0.1}, "B": {"Vzz_1e21_V_per_m2": 1.05, "asymmetry": 0.05, "Vzz_axis": "towards a neighbouring P", "isotope": "11B", "quadrupole_coupling_size_MHz": 1.03, "highest_NQR_line_MHz": 0.515}, "P": {"Vzz_1e21_V_per_m2": -8.31, "asymmetry": 0.07}, "N": {"Vzz_1e21_V_per_m2": -9.44, "asymmetry": 0.24, "isotope": "14N", "quadrupole_coupling_size_MHz": 4.67, "highest_NQR_line_MHz": 3.78}}}, "ground_state": {"method": "r²SCAN+rVV10", "program": "dft", "energy_above_hull_meV_per_atom": 213, "magnetic_order": "none"}, "notes_on_the_results": {"notes": ["By Löwdin's projections, B's p orbital along the axis of Vzz holds 0.82 electrons, and the two across it 1.01 each on average. These counts move charge from anions to cations, so they compare only between sites with like neighbours, and to about 0.03 electron. In our tests an imbalance of under 0.2 electron followed the gradient poorly.", "Where the asymmetry is near 1, Vzz's sign and axis say little."]}, "run_times": {"this_property": ["r²SCAN+rVV10 single point with electric field gradients (64 atoms, 75 k-points): 25 s on 16 vCPUs (AMD EPYC).", "r²SCAN+rVV10 single point (64 atoms, 75 k-points): 40 s on 16 vCPUs (AMD EPYC).", "Together these used 17 vCPU-minutes."]}}